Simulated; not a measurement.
{"film": "amorphous In–Ga–Zn oxide (In:Ga:Zn = 2:1:3)", "defect": "two H in an oxygen vacancy", "series": "Pairs of H in oxygen vacancies in amorphous In–Ga–Zn oxide (In:Ga:Zn = 2:1:3), from site to site", "method": "Plane-wave PAW DFT in our DFT code, at the one k-point (¼, ¼, ¼) and at the film's own fixed lattice. r²SCAN found the structures, with the middle of a smooth cutoff at 330 eV in the searches and then at 540 eV. HSE06, DD-PBE0 and HISS are single points at those structures, at 510 eV. DD-PBE0 has 1/ε∞ = 0.26 of exact exchange, by the film's calculated ε∞, and HISS is a double range-separated hybrid. An even number of electrons was relaxed without spin, and then tested for a lower magnetic state in r²SCAN, but in the hybrids only at saddles with a narrow gap. \"HSE06, relaxed\" is no single point, but has each structure converged again in HSE06. At each charge DFT relaxed starting structures about the site, and for a full shell that stayed there a learned potential proposed more. The lowest form at the site was taken, which needn't be the lowest in the cell. Where hops were searched, it then settled, step by step, into any lower minimum that it reaches with its electrons kept, either over less than 0.2 eV or, if that minimum is no hop away, by a way no higher than its lowest hop. Values are for the settled form unless they say otherwise. At charge 0 only forms with both H on metals were searched, and others may lie lower. At +2, which was searched less widely, the pair is H₂, or one H on metal with a hydroxyl near it. A formation energy has the Fermi level at the conduction edge, counts O from ½O₂ and H from ½H₂ at rest, and has Kumagai and Oba's correction for a charge's images. A level (q/q′) is the Fermi level at which those charges tie. Levels are counted from the same method's conduction edge in the perfect cell, with its atoms at rest, so a negative one is in the gap and a positive one in the band. That edge is at Γ, from a 2×2×2 mesh. Electrons that spread over more than a quarter of the atoms are the band's, and give no value. Atoms' shares and charges, lengths and harmonic wavenumbers are r²SCAN's. A free energy adds the ideal gas and three modes for each atom that comes or goes, and no other change in the film's vibrations or edges. To see whether the glass itself had relaxed, each full shell's form was undone, with any missing O put back in the best of up to 25 holes. A form one hop away wasn't, and may include such a gain. It's the end of one of the lowest few hops, and others may end lower. In, Ga and Zn count as bonded to O within 2.65, 2.35 and 2.5 Å, and to H within 2.45, 2.2 and 2.25. A bond to O is broken or made if it passes that by 0.15 Å on both sides. Coordinates are in Å from the O, the vacant site, the H or the middle of two H.", "film's_making": "The film is modelled by 7 cubic, periodic and stoichiometric cells of 162 atoms, with no surface and no hydrogen of their own. A learned potential cooled each from a melt, at 10 K/ps from 1,900 to 700 K, at no pressure. 3 more of this film's cells were dropped for beginning to crystallise. r²SCAN relaxed the cells to zero pressure, though a cube keeps a shear stress of about 1 GPa, and aged them: it put a vacancy (neutral, and +2) or a proton at each O, or a hydride beside each metal atom, relaxed, undid that and relaxed again, and kept any form that was over 0.04 eV lower with no O–O or metal–metal bond. A wider search can still find lower ones. A sputtered or ALD film isn't made so, and its structure may differ.", "known_errors": "At 34 sites r²SCAN's search was repeated with twice the effort and another seed. Of their 60 forms, 49 kept their energy within 0.05 eV. Seven came out lower, by up to 0.4 eV (about 30% of r²SCAN's gap), and four higher, by up to 0.75. Forms in five compositions were relaxed again in cells eight times as large, in r²SCAN at the lower cutoff and with no new search. Some bare vacancies then gave their electrons to the band, and fell by 0.4 to 1.5 eV (30% of r²SCAN's gap or more), so the small cell can hold forms that a film wouldn't. They were all three neutral ones whose filled level lay within 0.3 eV of the conduction edge, three of 13 from there to 0.7, and seven of nine at +1 within 0.6, but none of 13 deeper forms. With electrons kept at the defect, 39 levels moved by 0.05 eV (root mean square; 4% of that gap), and 81 formation energies by 0.06, but 20 others, in which more than five atoms move over 0.5 Å, by 0.18 (15%). At the same structures, 16 r²SCAN levels differed in VASP by 0.04 eV, and 40 formation energies by 0.07 (root mean squares; 3 and 5% of the gap). From each method's conduction edge, 29 levels lay on average 0.57 eV higher in r²SCAN than in the RPA with G₀W₀'s edge, and 0.40 higher in HSE06 (19 and 14% of G₀W₀'s gap). DD-PBE0's and HISS's differed from the RPA's by 2 and 5% of it (root mean squares), though their gaps are 17% wider.", "lab_check": "We found no measured thermodynamic level or formation energy of this defect in an amorphous film, so those and their trends with composition are unchecked. HSE06's gap of amorphous InGaZnO₄ is 21% under measured ones, and DD-PBE0's and HISS's are 8 to 9% over.", "cell": {"atoms": "In24 Ga12 Zn36 O90", "side_Å": 12.76, "film's_density_g/cm³": 6.06}, "site": "cell 7, site 161 (In2Zn2), an O that was chosen at random, apart from its cell's others", "that_O_in_the_perfect_film": {"its_metals_(and_how_many_O_each_has)": "Zn at 1.98 Å (4 O), Zn at 2.08 Å (5 O), In at 2.17 Å (6 O), In at 2.22 Å (6 O)", "Bader_charge_e": -1.29, "electron's_potential_energy_over_the_mean_at_O_eV": 0.21, "atoms_within_3.5_Å_xyz": "O 0.00 0.00 0.00; Zn 0.52 -1.24 1.44; Zn -2.03 -0.30 -0.39; In 0.71 0.28 -2.03; In -0.35 2.16 0.35; O -2.24 1.67 -0.69; O -0.53 1.68 2.33; O -2.41 -0.47 1.65; O -1.31 -0.44 -2.65; O 0.28 2.49 -1.75; Zn 2.65 1.25 0.92; O 1.50 -1.65 -2.13; O 2.43 -0.51 1.83; O 2.63 1.25 -1.09; O 0.81 -3.09 0.63; O -2.43 -2.30 -0.56; O 1.58 2.96 0.83"}, "cell's_gap_eV": {"r²SCAN": 1.11, "HSE06": 2.24, "DD-PBE0": 3.03, "HISS": 3.15, "HSE06, relaxed": 2.29}, "calculated_static_permittivity_in_the_correction": 14.4, "charges": [{"charge": "+2", "starting_structures": "31, of which 1 went to another place or bonding", "hydrogen_is": "one H on metal and a hydroxyl", "hydrogen": [{"nearest_O_Å": 2.777, "its_metals": "In at 1.95 Å (5 O), In at 1.99 Å (5 O)", "other_H_Å": 2.82, "Bader_charge_e": -0.47}, {"nearest_O_Å": 0.997, "next_O_Å": 1.74, "between_those_O_Å": 2.72, "nearest_O's_metals": "Zn at 2.01 Å (4 O), Zn at 2.05 Å (4 O), In at 2.42 Å (5 O)", "other_H_Å": 2.82, "Bader_charge_e": 0.61}], "from_the_chosen_site_Å": 1.37, "film's_change": {"furthest_move": "Zn by 1.16 Å", "move_over_0.5_Å": "2 Zn", "bonds_made": "1 In–O and 1 Zn–O"}, "atoms_within_3.5_Å_xyz": "H 1.03 -0.06 0.96; H -1.03 0.06 -0.96; O -0.58 -0.56 -1.60; In 1.63 0.11 -0.89; O -1.51 1.14 0.32; In 0.33 1.75 1.43; O 1.01 2.25 -0.62; Zn -2.43 -0.54 1.04; O 2.11 -1.89 -0.91; Zn -1.11 -2.50 -1.21; O -1.87 -2.46 0.60; O -1.79 -0.74 2.88; In -0.84 3.26 -0.88", "H's_wavenumbers_cm⁻¹": [3091, 1172, 1088, 1044, 995, 646], "formation_energy_eV": {"r²SCAN": 2.33, "HSE06": 2.51, "DD-PBE0": 3.2, "HISS": 3.41, "HSE06, relaxed": 2.57}, "of_which_the_images'_correction_in_r²SCAN_eV": 0.42, "to_add_for_a_free_energy_eV": {"for its O, against 0.2 bar of O₂": {"100 °C": -0.39}, "for its H, against 0.05 bar of H₂": {"100 °C": 0.73}, "note": "Those two gases can't be in equilibrium together. In H₂, water sets a far lower potential for O, which wasn't calculated."}}, {"charge": "+1", "starting_structures": "2, of which 2 gave electrons to the conduction band", "no_form": "r²SCAN found none here, and the hybrids weren't tried."}, {"charge": "0", "starting_structures": "39", "hydrogen_is": "two H on metals", "hydrogen": [{"nearest_O_Å": 2.431, "its_metals": "Zn at 1.60 Å (3 O), Zn at 1.87 Å (4 O)", "other_H_Å": 2.342, "Bader_charge_e": -0.4}, {"nearest_O_Å": 2.656, "its_metals": "In at 1.90 Å (5 O), In at 1.93 Å (5 O)", "other_H_Å": 2.342, "Bader_charge_e": -0.46}], "from_the_chosen_site_Å": 0.62, "film's_change": {"furthest_move": "Zn by 1.03 Å", "move_over_0.5_Å": "1 Zn", "bonds_made": "1 Zn–O"}, "atoms_within_3.5_Å_xyz": "H -0.50 -0.97 0.43; H 0.50 0.97 -0.43; Zn 0.76 -1.07 1.39; In 0.86 0.91 -2.29; In -0.21 2.69 0.07; Zn -0.87 -2.76 0.07; Zn -2.87 0.37 -0.42; O 1.65 -1.04 -2.22; O -2.56 0.18 1.54; O 2.53 -0.02 1.60; O -0.37 2.17 2.05; O -2.52 -1.56 -0.79; O 1.16 -2.84 0.44; O -2.10 2.18 -0.89; O -1.00 0.13 -3.03; Zn 2.79 1.81 0.73; Zn -1.64 -1.62 -2.55", "H's_wavenumbers_cm⁻¹": [1657, 1308, 1149, 879, 636, 554], "formation_energy_eV": {"r²SCAN": 4.0, "HSE06": 3.87, "DD-PBE0": 3.87, "HISS": 4.07, "HSE06, relaxed": 3.87}, "a_lower_form_one_hop_away": {"hop": "from two H on metals to one H on metal and a hydroxyl", "barrier_in_r²SCAN_eV": 1.53, "formation_energy_eV": {"r²SCAN": 3.76, "HSE06": 3.57, "DD-PBE0": 3.59, "HISS": 3.93, "HSE06, relaxed": 3.56}}, "to_add_for_a_free_energy_eV": {"for its O, against 0.2 bar of O₂": {"100 °C": -0.39}, "for its H, against 0.05 bar of H₂": {"100 °C": 0.61, "250 °C": 0.85}, "note": "Those two gases can't be in equilibrium together. In H₂, water sets a far lower potential for O, which wasn't calculated."}}], "level_(+2/0)_from_the_conduction_edge_eV": {"r²SCAN": 0.84, "HSE06": 0.68, "DD-PBE0": 0.34, "HISS": 0.33, "HSE06, relaxed": 0.65}, "that_level_with_the_lower_forms_one_hop_away_eV": {"r²SCAN": 0.71, "HSE06": 0.53, "DD-PBE0": 0.19, "HISS": 0.26, "HSE06, relaxed": 0.5}, "stable_charge_at_the_conduction_edge,_before_any_hop": {"r²SCAN": "+2", "HSE06": "+2", "DD-PBE0": "+2", "HISS": "+2", "HSE06, relaxed": "+2"}, "those_methods_agree_on_it": true, "formation_energy_of_this_site's_vacancy_with_no_H,_before_any_settling_elsewhere,_by_charge_eV": {"+2": {"r²SCAN": 3.33, "HSE06": 3.55, "DD-PBE0": 4.26, "HISS": 4.61, "HSE06, relaxed": 3.59}, "0": {"r²SCAN": 4.09, "HSE06": 3.87, "DD-PBE0": 3.9, "HISS": 4.28, "HSE06, relaxed": 3.87}}, "energy_of_filling_it_from_H₂,_for_each_H,_with_electrons_at_the_conduction_edge_eV": {"from charge 0 to 0": {"r²SCAN": -0.04, "HSE06": 0.0, "DD-PBE0": -0.02, "HISS": -0.1, "HSE06, relaxed": 0.0}, "from charge +2 to 0": {"r²SCAN": 0.34, "HSE06": 0.16, "DD-PBE0": -0.19, "HISS": -0.27, "HSE06, relaxed": 0.14}}, "note_on_the_runs": "A run of rough relaxations has up to four, with the time of all and the steps of the longest.", "run_times": ["rough r²SCAN relaxations of a search, in our DFT code, 34 runs (162 to 163 atoms): 75 to 1,784 s each on 4 vCPUs (AMD EPYC, Intel Xeon).", "relaxations with a learned potential, and not DFT, 2 runs (163 atoms): 6 to 8 s each on one shared H100.", "r²SCAN relaxation and single point, in our DFT code, 2 runs (163 atoms): 285 to 295 s each on 8 vCPUs (Intel Xeon).", "single points in HSE06, DD-PBE0, HISS, with the search for lower states, in our DFT code, 2 runs (163 atoms): 1,346 to 1,777 s each on 16 vCPUs (Intel Xeon).", "HSE06 relaxation and single point, in our DFT code, 2 runs (163 atoms): 423 to 691 s each on 16 vCPUs (AMD EPYC).", "r²SCAN force constants by finite differences, in our DFT code, 3 runs (162 to 163 atoms): 238 to 633 s each on 8 vCPUs (Intel Xeon).", "the molecule O₂ in each method, in our DFT code (2 atoms): 46 s on one H200.", "the molecule H₂ in each method, in our DFT code (2 atoms): 46 s on one H200.", "rough r²SCAN relaxations of a search, in our DFT code (162 atoms): 7 s on one H200.", "r²SCAN relaxation and single point, in our DFT code (162 atoms): 12 s on one H200.", "single points in HSE06, DD-PBE0, HISS, with the search for lower states, in our DFT code (162 atoms): 45 s on one H100.", "HSE06 relaxation and single point, in our DFT code (162 atoms): 19 s on one H200.", "single points in r²SCAN, HSE06, DD-PBE0, HISS, with the search for lower states, in our DFT code (162 atoms): 110 s on one H200.", "single points in HSE06, with the search for lower states, in our DFT code (162 atoms): 32 s on one H200."]}